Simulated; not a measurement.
{"formula": "Na2MnP2O7", "space_group": "P-1", "property": "relaxed structure and formation energy", "method": {"name": "r²SCAN+U (U = 1.7 eV on Mn)", "program": "dft", "known_error": "On oxides and halides with a U in our tests, it missed measured formation enthalpies by 0.03 eV per atom and volumes by 1% on average. Its competing phases and elements may have used any of our builds. Put on one zero, their energies agreed within 0.13 meV per atom in nine of ten, but about one magnetic run in fifty ended in another state."}, "notes": ["A learned potential took the relaxation's first steps, and DFT finished it. No distortion of lower symmetry was looked for, except any that an order of spins or orbitals brings, so the crystal may be unstable against one.", "The hull is built from a list of measured and predicted phases of these elements, in the same method. Most of those were relaxed by a learned potential and then loosely by DFT, which in a few left the potential's cell as it was.", "The energies of the metals with a U, and of O₂, F₂ and Cl₂, each have a shift that is fitted to measured formation enthalpies.", "A label such as Na1 counts that element's sites, in the structure's order.", "The formation energy is relative to bcc Na, Mn's fitted energy, black P (measured enthalpies usually start from red P or else from white P, which lies higher) and O₂'s fitted energy.", "Its gap is called direct or indirect in the zone of the magnetic cell, which is twice as large as the crystal's primitive cell and folds its bands.", "In our tests on oxides of divalent Mn or Ni, the gap in r²SCAN with a U was mostly too narrow, by up to 1.8 eV.", "r²SCAN+U can choose the wrong magnetic order, or give one to a crystal that really has none."], "structure": {"cell": {"a": 5.319, "b": 6.569, "c": 9.407, "alpha": 109.88, "beta": 95.32, "gamma": 106.5}, "sites": [["Na", "2i", 0.1275, 0.2827, 0.0367], ["Na", "2i", 0.349, 0.645, 0.7316], ["Mn", "2i", 0.0865, 0.0975, 0.3611], ["P", "2i", 0.2552, 0.6627, 0.3899], ["P", "2i", 0.4288, 0.8267, 0.1318], ["O", "2i", 0.0616, 0.7998, 0.4187], ["O", "2i", 0.1005, 0.406, 0.3303], ["O", "2i", 0.2644, 0.9878, 0.164], ["O", "2i", 0.2718, 0.0458, 0.8261], ["O", "2i", 0.3254, 0.6412, 0.9713], ["O", "2i", 0.3773, 0.6822, 0.2434], ["O", "2i", 0.4852, 0.744, 0.524]], "relaxed_in": "r²SCAN+U (U = 1.7 eV on Mn)", "before_relaxation": {"source": "a calculated one from the Materials Project", "space_group": "P-1", "cell": {"a": 5.388, "b": 6.678, "c": 9.545, "alpha": 109.84, "beta": 95.26, "gamma": 106.21}, "sites": [["Na", "2i", 0.1264, 0.2829, 0.034], ["Na", "2i", 0.349, 0.6422, 0.7302], ["Mn", "2i", 0.0889, 0.1004, 0.3633], ["P", "2i", 0.2561, 0.6617, 0.3887], ["P", "2i", 0.4313, 0.8295, 0.1346], ["O", "2i", 0.0677, 0.8023, 0.4206], ["O", "2i", 0.0999, 0.4082, 0.3306], ["O", "2i", 0.268, 0.9904, 0.168], ["O", "2i", 0.2708, 0.0469, 0.8207], ["O", "2i", 0.333, 0.6509, 0.9737], ["O", "2i", 0.3707, 0.6778, 0.2403], ["O", "2i", 0.488, 0.7384, 0.5189]]}}, "values": {"formation_energy_eV_per_atom": -2.487, "energy_above_hull_meV_per_atom": 3, "band_gap_eV": 4.26, "gap_is_direct": false, "least_direct_gap_eV": 4.29, "density_g_per_cm3": 3.15, "volume_Å3_per_atom": 12.07, "magnetic_order": "antiferromagnetic", "kind_of_order_is_decided_in_this_method": true, "net_moment_μB_per_formula_unit": 0.0, "dimensions_of_bonding": 3, "is_polar": false, "nearest_neighbours_Å": {"P–O": 1.5, "Mn–O": 2.12, "Na–O": 2.28}, "neighbours": {"Na1": "8 O at 2.41 to 2.82 Å [1 more O at 3.26 Å]", "Na2": "7 O at 2.28 to 2.98 Å [1 more O at 3.12 Å]", "Mn": "6 O at 2.12 to 2.24 Å [MnO₆ octahedron, angles 80 to 106°]", "P1 and P2": "4 O at 1.50 to 1.63 Å", "O1": "1 P at 1.54 Å, 2 Mn at 2.17 and 2.24 Å and 1 Na at 2.88 Å", "O2": "1 P at 1.52 Å, 1 Mn at 2.12 Å and 2 Na at 2.31 and 2.63 Å", "O3": "1 P at 1.53 Å, 1 Mn at 2.16 Å (P–O–Mn 128°) and 3 Na (1 at 2.44, 1 at 2.49 and 1 at 2.82 Å)", "O4": "1 P at 1.51 Å, 1 Mn at 2.20 Å and 2 Na at 2.41 and 2.64 Å", "O5": "1 P at 1.51 Å and 4 Na (1 at 2.28, 2 at 2.59 and 1 at 2.82 Å)", "O6": "2 P at 1.60 and 1.63 Å (145° apart) and 2 Na at 2.55 and 2.98 Å", "O7": "1 P at 1.50 Å, 1 Mn at 2.21 Å and 1 Na at 2.37 Å"}, "shortest_distances_of_other_pairs_Å": {"Na–P": 2.99, "Na–Na": 3.19, "Na–Mn": 3.35, "Mn–Mn": 3.37}, "lowest_mixture_of_other_formulas": [{"formula": "NaMnPO4", "space_group": "Pnma", "share_of_atoms": 0.583, "formation_energy_eV_per_atom": -2.485, "structure_is_from": "the Materials Project"}, {"formula": "NaPO3", "space_group": "P-1", "share_of_atoms": 0.417, "formation_energy_eV_per_atom": -2.496, "structure_is_from": "the Materials Project"}], "energy_above_that_mixture_meV_per_atom": 3}, "notes_on_the_results": {"notes": ["Through its 8 O, Na1 shares a face with 1 Na, edges with 4 Na, 2 Mn and 4 P, and corners with 5 Na and 1 P. Through its 7 O, Na2 shares a face with 1 Na, edges with 1 Na, 2 Mn and 2 P, and corners with 3 Na, 2 Mn and 4 P. Through its 6 O, Mn shares edges with 4 Na and 1 Mn, and corners with 2 Na and 6 P. Through its 4 O, P1 shares edges with 2 Na, and corners with 2 Na, 4 Mn and 1 P (P–O–P 145°). Through its 4 O, P2 shares edges with 4 Na, and corners with 3 Na, 2 Mn and 1 P (P–O–P 145°).", "Another structure of this formula, one from the Materials Project in space group P1, is level with the crystal, and its volume is about 5% larger.", "Occupations of the d shells' natural orbitals, out of 1 for each spin, with U = 1.7 eV on Mn: Mn, majority 1.00 × 3, 0.99 × 2 and minority 0.08, 0.07, 0.02 × 3."]}, "run_times": {"relaxation_and_ground_state": ["The learned potential PET-OMat, first guess at the structure, which DFT may not use (24 atoms): 14 s on 4 vCPUs (AMD EPYC).", "r²SCAN+U single point, 24 runs (spin-polarised): from 7 s (24 atoms, 40 k-points, light settings) to 56 s (48 atoms, 80 k-points) on 16 vCPUs (AMD EPYC), summing to 6.3 min.", "r²SCAN+U relaxation (24 atoms, 40 k-points, spin-polarised, 9 steps): 35 s on 16 vCPUs (AMD EPYC).", "r²SCAN+U single point with band energies, 2 runs (48 atoms, 80 k-points, spin-polarised): 68 s (bands at 29 k-points) and 1.7 min (bands at 76 k-points) on 16 vCPUs (AMD EPYC).", "Together these used 2.6 vCPU-hours."]}}